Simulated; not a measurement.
{"formula": "Cs2SeBr2F4", "space_group": "I4/mmm", "property": "relaxed structure and formation energy", "method": {"name": "r²SCAN+rVV10", "program": "dft"}, "notes": ["A learned potential took the relaxation's first steps, and DFT finished it. No distortion of lower symmetry was looked for, except any that an order of spins or orbitals brings, so the crystal may be unstable against one.", "The hull is built from a list of measured and predicted phases of these elements, in the same method. Most of those were relaxed by a learned potential and then loosely by DFT, which in a few left the potential's cell as it was.", "The formation energy is relative to bcc Cs, trigonal Se, solid Br₂ and F₂ molecules.", "Our list of phases has no other structure of this formula, so none was compared.", "The gap of a halide in r²SCAN+rVV10 is typically 25 to 35% too narrow, by our tests."], "values": {"formation_energy_eV_per_atom": -1.975, "energy_above_hull_meV_per_atom": 46, "cohesive_energy_eV_per_atom": 3.17, "band_gap_eV": 1.83, "gap_is_direct": true, "least_direct_gap_eV": 1.83, "density_g_per_cm3": 4.46, "volume_Å3_per_atom": 24.01, "magnetic_order": "none", "dimensions_of_bonding": 3, "is_polar": false, "nearest_neighbours_Å": {"Se–F": 1.94, "Se–Br": 2.61, "Cs–F": 3.35}, "neighbours": {"Cs": "8 F at 3.35 Å and 4 Br at 3.60 Å", "Se": "4 F at 1.94 Å and 2 Br at 2.61 Å [SeF₄Br₂ octahedron]", "Br": "1 Se at 2.61 Å and 4 Cs at 3.60 Å", "F": "1 Se at 1.94 Å and 4 Cs at 3.35 Å"}, "lowest_mixture_of_other_formulas": [{"formula": "CsSeF5", "space_group": "Pnma", "share_of_atoms": 0.622, "formation_energy_eV_per_atom": -2.302, "structure_is_by_analogy": true}, {"formula": "Cs2SeBr6", "space_group": "Fm-3m", "share_of_atoms": 0.2, "formation_energy_eV_per_atom": -1.111, "structure_is_by_analogy": true}, {"formula": "CsBr", "space_group": "Pm-3m", "share_of_atoms": 0.178, "formation_energy_eV_per_atom": -2.06, "structure_is_from": "the Materials Project"}], "energy_above_that_mixture_meV_per_atom": 46}, "structure": {"cell": {"a": 7.13, "c": 8.501}, "sites": [["Cs", "4d", 0, 0.5, 0.25], ["Se", "2a", 0, 0, 0], ["Br", "4e", 0, 0, 0.3068], ["F", "8h", 0.1921, 0.1921, 0]], "relaxed_in": "r²SCAN+rVV10", "before_relaxation": {"source": "a calculated one from the Alexandria database", "space_group": "I4/mmm", "cell": {"a": 7.37, "c": 8.928}, "sites": [["Cs", "4d", 0, 0.5, 0.25], ["Se", "2a", 0, 0, 0], ["Br", "4e", 0, 0, 0.2951], ["F", "8h", 0.1879, 0.1879, 0]]}}, "notes_on_the_results": {"notes": ["No moments survive from a start with parallel spins.", "The band gap is direct, at the zone-boundary point k = (0.5, 0, 0.5). Here k is in the reciprocal axes of the conventional cell."], "on_the_method": {"known_error": "On compounds with a large volume per atom in our tests, it missed measured formation enthalpies by 0.06 eV per atom and volumes by 1.7% on average. Its competing phases and elements may have used any of our builds. Put on one zero, their energies agreed within 0.13 meV per atom in nine of ten, but about one magnetic run in fifty ended in another state."}}, "run_times": {"relaxation_and_ground_state": ["The learned potential PET-MAD, first guess at the structure, which DFT may not use (9 atoms): 16 s on 4 vCPUs (AMD EPYC).", "r²SCAN+rVV10 single point, 2 runs (9 atoms): 12 s (75 k-points, spin-polarised) and 13 s (192 k-points) on 4 vCPUs (Intel Xeon).", "r²SCAN+rVV10 relaxation (9 atoms, 75 k-points, 6 steps): 24 s on 4 vCPUs (Intel Xeon).", "r²SCAN+rVV10 relaxation (9 atoms, 192 k-points, 6 steps): 11 s on 16 vCPUs (Intel Xeon).", "r²SCAN+rVV10 single point with band energies, 2 runs (9 atoms, 75 k-points): 8 s (bands at 5 k-points) and 18 s (bands at 37 k-points) on 4 vCPUs (Intel Xeon).", "Together these used 9.0 vCPU-minutes."]}}